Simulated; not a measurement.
{"formula": "Na2Te", "space_group": "Fm-3m", "property": "infrared spectrum", "method": {"name": "r²SCAN+rVV10, from the harmonic vibrations at Γ and the Born charges, with the response to a field in r²SCAN", "program": "dft", "known_error": "In our tests of r²SCAN on 200 measured infrared and Raman lines of 41 crystals, half of the frequencies were within 1.6% and nine in ten within 7%, soft ones worst, but no intensity was compared with a measurement."}, "notes": ["By symmetry, the optical modes are T2g, seen in Raman spectra alone; and T1u, seen in infrared spectra alone.", "The lines are at their harmonic, transverse frequencies. Stability away from Γ wasn't calculated. Intensities are areas, averaged over directions and for a mole of the formula as it's written. A relative one has the largest as 100, and is null where symmetry forbids the line. Only the main shares of the kinetic energy are given.", "The values leave out spin–orbit coupling.", "The remaining notes are on the crystal's structure and ground state.", "The gap in r²SCAN+rVV10 is typically 20 to 30% too narrow, by our tests.", "With spin–orbit coupling a gap in r²SCAN+rVV10 is usually too narrow, so it needn't be nearer the real one than the gap without."], "caution": "The crystal's structure or ground state is in some doubt; see the notes after the results.", "structure": {"cell": {"a": 7.24}, "sites": [["Na", "8c", 0.25, 0.25, 0.25], ["Te", "4a", 0, 0, 0]], "relaxed_in": "r²SCAN+rVV10", "starting_structure": "a measured one from the Crystallography Open Database"}, "values": {"infrared_active_lines": 1, "strongest_line_cm-1": 145, "its_intensity_km_per_mol": 333, "total_intensity_km_per_mol": 333, "highest_polar_longitudinal_frequency_cm-1": 190, "lines": [{"frequency_cm-1": 145, "symmetry": "T1u", "relative_intensity": 100, "raman_active": false, "kinetic_energy": "Na 74%, Te 26%"}, {"frequency_cm-1": 162, "symmetry": "T2g", "relative_intensity": null, "raman_active": true, "kinetic_energy": "Na 100%"}]}, "ground_state": {"method": "r²SCAN+rVV10", "program": "dft", "energy_above_hull_meV_per_atom": 0, "magnetic_order": "none"}, "notes_on_the_results": {"notes": ["The Born charges, as means over directions and each element's atoms, are 0.98 for Na and −1.96 for Te. A flat surface's strongest phonon polariton, at which the permittivity is −1, lies at 182 cm⁻¹.", "The remaining notes are on the crystal's structure and ground state.", "Learned potentials relaxed some other structures of this formula and put them higher, and DFT didn't calculate them, so one may still be lower."]}, "run_times": {"this_property": ["r²SCAN+rVV10 finite-difference Γ-point phonons with their ground state (3 atoms, 6×6×6 k-mesh): 14 s on 4 vCPUs (AMD EPYC).", "r²SCAN DFPT permittivity and Born charges with their ground state (3 atoms, 6×6×6 k-mesh, further k-points of its own for the field's response): 15 s on 4 vCPUs (AMD EPYC).", "Together these used 1.9 vCPU-minutes."]}}